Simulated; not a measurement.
{"formula": "MgHg3S4", "space_group": "P-43m", "property": "point defect", "of": {"defect": "interstitial H"}, "method": {"name": "r²SCAN+rVV10 supercell at one k-point, searched from several starting structures in PBEsol, corrected for its size, and set against HSE06's band edges", "program": "VASP 6.6.1, with our DFT code for the band edges and the permittivity, and pydefect 0.10.1 for the correction", "known_error": "Hydrogen's levels were 0.07 eV from measured ones on average in eight semiconductors; formation energies were 0.5 eV off for Schottky and Frenkel pairs, nearly all in halides, and a like calculation of neutral oxygen vacancies was 0.8 eV off."}, "notes": ["Charges from +1 to −1 were calculated, in a supercell of 48 atoms whose images lie 10.1 Å apart. There, at one mean-value k-point, away from Γ, VASP relaxed eleven defect structures with PBEsol, and then, with r²SCAN+rVV10, the best at each charge that the defect held. A relaxation stops, often at its first step in the second functional, once it is predicted to gain under 4 meV more in the first or 8 meV in the second, and that gain is counted. One that runs out of steps may have up to 50 meV left. The size correction (after Kumagai and Oba) uses a static permittivity of 16.6.", "Only its likeliest places were calculated, so a lower one may have been missed. Only the nearest neighbours are listed, so longer bonds may be left out.", "The remaining notes are on the crystal's structure and ground state.", "Without spin–orbit coupling, a narrow gap in r²SCAN+rVV10 of a compound of Sb, Te, Hg or Tl can be too wide as well as too narrow."], "caution": "Some of these results are doubtful; see the notes after them.", "values": {"host_band_gap_eV": 1.37, "stable_charges": [1, 0], "transition_levels": [{"charges": "+1/0", "above_valence_band_eV": 1.36, "below_conduction_band_eV": 0.01, "kind": "shallow donor"}], "formation_energy_with_fermi_level_at_valence_band_top_eV": {"+1": -0.05, "0": 1.31}, "formation_energy_with_fermi_level_in_mid_gap_eV": 0.63, "growth_for_these_energies": {"favours_the_defect": "most", "chemical_potentials_from_elements_at_0_K_eV": {"H": -0.71}, "in_equilibrium_with": ["H₂ gas at 1000 K and 1 bar"]}}, "structure": {"cell": {"a": 5.83}, "sites": [["Mg", "1a", 0, 0, 0], ["Hg", "3c", 0, 0.5, 0.5], ["S", "4e", 0.2422, 0.2422, 0.2422]], "relaxed_in": "r²SCAN+rVV10", "starting_structure": "a calculated one from the Alexandria database"}, "ground_state": {"method": "r²SCAN+rVV10", "program": "our DFT code", "energy_above_hull_meV_per_atom": 54, "magnetic_order": "none"}, "notes_on_the_results": {"notes": ["Aligned by the mean electrostatic potential, HSE06's valence-band top lies 0.35 eV below r²SCAN+rVV10's, and its conduction-band bottom 0.26 eV above r²SCAN+rVV10's, whose gap is 0.76 eV with the supercell's settings. These values leave out spin–orbit coupling, which narrows the ground state's gap by 0.03 eV. Unless it is said below, a deep level stays put while those edges move, so its depth changes by that edge's shift.", "The level (+1/0) is shallow: no deeper state of its electron was found by a search that began in PBEsol, and a hydrogen-like model with a calculated band mass of 0.12 free-electron masses binds it by under 0.01 eV.", "At a charge of +1, it has 1 S at 1.35 Å, and one Hg atom has moved 0.8 Å away from it.", "With the Fermi level at the valence-band top, the formation energy is 3.94 eV at a charge of −1. By these runs that charge is never stable, and in a larger cell the defect may not keep it.", "H₂ is taken as no richer than at 1000 K and 1 bar, and all else is at 0 K. Steam and hydrogen's other gaseous compounds are counted only as solids at 0 K, so in a crystal that hydrogen reduces easily the true formation energy is higher. With the Fermi level less than 0.05 eV above the valence-band top its energy is below zero, so it would form until it had pushed the Fermi level back."]}, "run_times": {"this_property": ["Our DFT code, r²SCAN single point, 2 runs (8 atoms): 7 s (54 k-points) and 13 s (256 k-points) on 4 vCPUs (Intel Xeon).", "Our DFT code, r²SCAN single point with band energies, 2 runs (8 atoms, 108 k-points): 5 s (bands at 3 k-points) and 9 s (bands at 51 k-points) on 4 vCPUs.", "Our DFT code, HSE06 single point (8 atoms, 5×5×5 k-mesh): 22 s on 16 vCPUs (AMD EPYC).", "Our DFT code, r²SCAN single point with band energies (8 atoms, 5×5×5 k-mesh, bands at 4 k-points): 6 s on 4 vCPUs (AMD EPYC).", "Our DFT code, r²SCAN DFPT Γ-point phonons, permittivity and Born charges with their ground state (8 atoms, 108 k-points, 9×9×9 k-mesh for the density and further k-points of its own for the field's response): 50 s on 16 vCPUs (AMD EPYC).", "pydefect, finite-size charge corrections, 12 runs: 2 to 3 s each on 4 vCPUs (AMD EPYC), summing to 27 s.", "Its runs, timed or not, include those on the perfect crystal, and any on an element, but not those behind its hull of competing phases."]}}